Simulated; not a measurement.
{"formula": "SrLa2Mg3", "space_group": "P4/mmm", "property": "electric field gradients and quadrupole couplings", "method": {"name": "r²SCAN", "program": "dft", "known_error": "In our tests on 74 crystals, 83 quadrupole couplings of various elements lay typically 10% from the measured ones, and within 25% four times in five, though small ones can be far off."}, "notes": ["The gradients are for atoms at rest. Vzz is the tensor's principal value of largest size. A coupling is the size of eQVzz/h, for the isotope's tabulated quadrupole moment Q (Stone, IAEA, INDC(NDS)-0833, 2021). A site's number counts its element's sites in the structure's order."], "caution": "Some of these results are doubtful; see the notes after them.", "values": {"sites": {"Sr": {"Vzz_1e21_V_per_m2": -3.17, "asymmetry": 0.0, "isotope": "87Sr", "quadrupole_coupling_size_MHz": 23.4, "highest_NQR_line_MHz": 3.9}, "La": {"Vzz_1e21_V_per_m2": 3.19, "asymmetry": 0.0, "Vzz_axis": "along c (towards a neighbouring La)", "isotope": "139La", "quadrupole_coupling_size_MHz": 15.9, "highest_NQR_line_MHz": 3.4}, "Mg1": {"Vzz_1e21_V_per_m2": 0.11, "asymmetry": 0.0, "isotope": "25Mg", "quadrupole_coupling_size_MHz": 0.508, "highest_NQR_line_MHz": 0.152}, "Mg2": {"Vzz_1e21_V_per_m2": -0.16, "asymmetry": 0.0, "isotope": "25Mg", "quadrupole_coupling_size_MHz": 0.75, "highest_NQR_line_MHz": 0.225}}}, "structure": {"cell": {"a": 4.048, "c": 12.193}, "sites": [["Sr", "1a", 0, 0, 0], ["La", "2g", 0, 0, 0.3442], ["Mg", "1d", 0.5, 0.5, 0.5], ["Mg", "2h", 0.5, 0.5, 0.1833]], "relaxed_in": "r²SCAN", "starting_structure": "a calculated one from the Alexandria database"}, "ground_state": {"method": "r²SCAN", "program": "dft", "energy_above_hull_meV_per_atom": 23, "magnetic_order": "none"}, "notes_on_the_results": {"notes": ["At Sr, Mg1 and Mg2, a coarser mesh of k-points may change the gradient by up to a quarter, or by 0.04 × 10²¹ V/m² where it is small."]}, "run_times": {"this_property": ["r²SCAN single point with electric field gradients (6 atoms, 1,960 k-points): 9 s on 16 vCPUs (AMD EPYC).", "r²SCAN single point with electric field gradients (6 atoms, 968 k-points): 20 s on 4 vCPUs (AMD EPYC).", "Together these used 3.7 vCPU-minutes."]}}